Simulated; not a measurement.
{"material": "amorphous Ge₁₀Te₉₀", "family": "selector and phase-change alloys", "design": {"base": "Te", "second": "Ge", "second_percent": 10, "third": null, "third_percent": 0, "fourth": null, "fourth_percent": 0}, "nominal_atomic_percent": {"Ge": 10.0, "Te": 90.0}, "method": "One cell of this glass, which learned potentials quenched from the melt and DFT then relaxed. One cell's values scatter about the glass's. The melts were cooled under a load, which was chosen to bring six trial glasses near their measured densities. So fast a quench leaves more disorder than a real glass has, and the composition may really crystallise or unmix. The cells were relaxed in r²SCAN+rVV10 at one k-point, without spin, first by VASP and then more tightly by our DFT code, which moved this cell's atoms by up to 0.88 Å. The density, the neighbours, the spectrum and HSE06's levels are our DFT code's, of the cells as it left them. The moduli, the formation energy and any dielectric constant are VASP's, of the cells as VASP had left them. A cell counts as relaxed if no force is over 0.15 eV/Å. A learned potential proposes how the ions follow a strain or a field, and directions in which it slides are pinned. That can leave one cell's modulus a fifth too high. The moduli are Voigt's averages, an upper bound. Neighbours are counted within 0.4 Å of the sum of their covalent radii but not across four-membered rings, and their means are over the atoms. The mean bond length averages each kind of bond's median. The formation energy is from the elements' crystals and molecules, whose runs had their own cutoff and k-meshes, with no correction. The electrons' responses are plain r²SCAN's. The spectrum is our DFT code's, of independent electrons on a 2×2×2 mesh, with the empty bands raised by HSE06's shift. Tauc's line is fitted where α is 100,000 to 400,000 per cm. The index is at 1550 nm, from that spectrum alone. The index leaves out the defects' absorption, below the Tauc gap or under 0.25 eV in r²SCAN. A nearly gapless cell's index can be a fifth from the others'. The gap between a cell's HSE06 levels is left out where its gap at Γ in r²SCAN+rVV10 is under 0.25 eV, as such a cell may have a lower state with spin.", "check_against_measurements": {"summary": "Against measurements on chalcogenide films and glasses, this method's mean error, and its root-mean-square error in a change, were: density 3% low and 4% (32 cases, and 1 with no value); Young's modulus 14% low and 20% (32 cases); index 7% high and 11% (18 cases); dielectric constant κ 4% high and 24% (8 cases, and 2 with no value); Tauc gap 22% low and 29% (27 cases). Over amorphous materials of all sorts, they were 1% high and 2% for 50 bond lengths, and 1% high and 13% for 53 coordination numbers. Between like materials the Tauc gap did no better than predicting no change. There were too few cases to judge dielectric constant κ. No formation energy or thermal conductivity was compared. The check didn't have our DFT code's relaxation, spectra and levels, so the errors with those are untested.", "properties": {"density": {"bar": "met", "least_change_taken_as_resolved": "10%"}, "Young's modulus": {"bar": "missed, with an error in a change of 20%, against a bar of 13% and 44% for predicting no change", "least_change_taken_as_resolved": "22%"}, "refractive index": {"bar": "missed, with an error in a change of 11%, against a bar of 3.5% and 22% for predicting no change", "least_change_taken_as_resolved": "13%"}, "mean bond length": {"bar": "missed, with an error in a change of 2.7% among films, against a bar of 2% and 22% for predicting no change", "least_change_taken_as_resolved": "4%"}, "mean coordination number": {"bar": "missed, with an error in a change of 13% (15% among films), against a bar of 10% and 69% for predicting no change", "least_change_taken_as_resolved": "17%"}}, "failed": {"Tauc gap, between like materials": "an error in a change of 29%, against a bar of 9% and 24% for predicting no change"}}, "atoms_in_the_cell": {"Ge": 10, "Te": 90}, "density_g_per_cm3": 5.675, "youngs_modulus_gpa": null, "mean_coordination": 2.4, "mean_bond_length_angstrom": 2.777, "formation_energy_ev_per_atom": 0.107, "refractive_index": 4.848, "tauc_gap_ev": 0.614, "bulk_modulus_gpa": null, "shear_modulus_gpa": null, "hse06_gap_between_levels_at_gamma_ev": null, "failures": ["It gave no response to a field. As VASP had left it, its gap in r²SCAN is under 0.25 eV, which is too narrow for a finite field."], "structure_from_the_learned_potential": {"cubic_cell_side_angstrom": 15.203, "positions_angstrom": {"Ge": [[1.019, 8.159, 11.455], [14.237, 10.455, 8.885], [14.778, 3.034, 13.862], [3.506, 14.36, 12.771], [0.444, 1.068, 12.581], [6.254, 11.629, 2.494], [10.071, 12.623, 13.336], [2.702, 6.653, 5.391], [3.382, 14.551, 0.055], [4.2, 11.547, 10.812]], "Te": [[9.137, 13.901, 0.209], [6.646, 6.098, 0.696], [2.337, 5.606, 1.656], [3.981, 1.557, 6.827], [7.055, 9.111, 2.802], [15.046, 0.907, 6.397], [10.32, 6.533, 4.041], [6.458, 1.558, 13.178], [0.076, 14.01, 13.841], [6.55, 7.131, 6.503], [14.39, 9.672, 12.604], [2.972, 8.414, 2.21], [2.175, 12.381, 0.843], [12.358, 6.157, 12.446], [10.789, 13.352, 6.744], [4.35, 12.879, 6.807], [11.784, 15.123, 0.384], [3.98, 4.843, 4.065], [7.108, 13.029, 4.576], [8.922, 1.848, 7.425], [14.72, 13.688, 2.854], [0.162, 5.676, 10.992], [3.109, 0.986, 3.479], [14.794, 9.947, 1.636], [5.257, 4.713, 10.055], [6.022, 5.46, 12.624], [9.126, 9.488, 4.83], [1.182, 5.03, 13.561], [1.801, 12.621, 11.908], [2.249, 5.417, 7.734], [14.244, 13.035, 9.392], [2.269, 1.599, 0.818], [2.815, 8.398, 13.35], [15.06, 6.881, 8.011], [11.688, 1.231, 7.081], [7.45, 4.08, 3.933], [1.102, 10.322, 5.473], [6.376, 12.352, 15.111], [13.178, 12.208, 0.96], [11.858, 3.931, 1.027], [11.351, 10.49, 14.047], [10.792, 4.859, 9.37], [6.981, 2.031, 10.366], [5.448, 0.186, 8.82], [1.403, 2.712, 4.86], [5.791, 13.435, 11.925], [13.898, 5.365, 5.943], [9.388, 9.785, 0.848], [9.111, 2.338, 13.326], [1.46, 1.192, 8.712], [8.38, 6.366, 11.358], [4.241, 8.658, 5.995], [12.96, 3.629, 8.152], [3.763, 7.11, 9.481], [11.707, 4.105, 3.795], [0.455, 7.236, 4.21], [8.47, 3.788, 1.326], [9.153, 1.039, 2.633], [13.597, 9.983, 6.381], [5.108, 8.719, 0.429], [9.312, 4.751, 7.054], [12.463, 3.376, 12.678], [9.896, 6.648, 13.663], [6.924, 1.334, 4.261], [10.011, 0.668, 11.246], [5.438, 10.989, 8.526], [2.939, 1.568, 11.933], [14.268, 1.073, 10.386], [1.52, 9.607, 9.333], [12.461, 8.985, 10.151], [8.482, 9.64, 10.875], [13.858, 8.17, 14.916], [12.479, 15.202, 3.4], [14.38, 2.624, 1.183], [11.132, 8.545, 7.664], [11.248, 10.562, 3.411], [3.635, 11.461, 3.064], [12.501, 7.973, 2.981], [7.536, 9.709, 13.957], [1.623, 12.688, 6.968], [8.776, 9.977, 8.093], [5.45, 4.515, 6.619], [4.521, 4.321, 0.317], [11.494, 12.982, 9.566], [9.861, 13.589, 3.837], [8.211, 14.097, 7.665], [11.952, 14.361, 12.659], [4.957, 9.099, 11.719], [8.727, 12.464, 11.065], [5.668, 14.927, 1.155]]}}, "structure_relaxed_by_dft": {"cubic_cell_side_angstrom": 15.288, "positions_angstrom": {"Ge": [[0.908, 8.393, 11.493], [14.418, 10.706, 8.739], [14.869, 3.201, 14.103], [3.539, 14.648, 12.852], [0.434, 1.277, 12.741], [6.473, 11.457, 2.395], [10.106, 12.829, 13.478], [2.597, 6.706, 5.271], [3.332, 14.882, 0.066], [4.353, 11.832, 10.944]], "Te": [[9.22, 14.198, 0.254], [6.574, 5.841, 0.801], [2.233, 5.561, 1.671], [3.849, 1.578, 7.129], [6.891, 8.878, 2.607], [14.967, 0.798, 6.688], [10.267, 6.143, 4.414], [6.287, 1.801, 13.643], [0.192, 14.297, 13.929], [6.432, 7.065, 6.315], [14.405, 9.878, 12.686], [2.524, 8.349, 1.736], [2.597, 12.515, 0.965], [12.389, 6.26, 12.465], [11.109, 13.341, 7.036], [4.477, 13.058, 6.941], [11.78, 0.163, 0.192], [3.842, 4.703, 4.122], [7.819, 12.234, 4.514], [8.877, 1.543, 7.183], [14.975, 13.785, 2.666], [0.169, 5.833, 11.056], [2.932, 0.858, 4.145], [14.62, 10.178, 1.682], [5.292, 5.032, 10.019], [5.934, 5.719, 12.644], [9.339, 9.19, 4.653], [1.061, 5.304, 13.716], [1.915, 12.842, 11.956], [2.256, 5.597, 7.718], [14.364, 13.216, 9.498], [2.213, 1.572, 1.359], [2.841, 8.615, 13.23], [15.054, 6.95, 7.952], [12.004, 1.219, 7.283], [7.23, 3.14, 3.892], [1.264, 10.552, 5.157], [6.56, 12.432, 15.153], [13.173, 12.538, 0.826], [12.0, 4.027, 1.323], [11.38, 10.637, 14.179], [10.582, 5.029, 9.041], [7.472, 2.216, 9.695], [5.622, 0.253, 8.931], [1.176, 2.757, 5.144], [5.903, 13.744, 12.078], [13.994, 5.328, 5.894], [9.558, 9.92, 0.922], [8.963, 2.316, 13.542], [1.343, 1.276, 9.013], [8.426, 6.388, 11.463], [4.242, 8.682, 5.567], [12.928, 3.789, 8.243], [3.764, 7.318, 9.398], [11.66, 3.605, 4.074], [0.3, 7.112, 4.077], [8.289, 3.782, 1.416], [9.127, 0.932, 3.963], [13.857, 10.323, 6.161], [4.943, 8.805, 0.466], [9.025, 4.825, 6.763], [12.446, 3.561, 13.138], [9.942, 6.795, 13.746], [6.711, 14.807, 4.077], [9.765, 0.764, 11.352], [5.496, 11.154, 8.642], [2.892, 1.746, 11.902], [14.225, 1.257, 10.615], [1.548, 9.822, 9.386], [12.668, 9.094, 9.9], [8.654, 9.639, 10.846], [13.751, 8.348, 15.053], [12.909, 0.057, 3.632], [14.548, 2.659, 1.355], [11.435, 8.764, 7.391], [11.861, 9.754, 3.318], [4.096, 12.297, 3.26], [12.294, 7.105, 2.391], [7.599, 9.931, 14.184], [1.75, 12.648, 6.931], [8.867, 9.708, 8.09], [5.254, 4.46, 6.686], [4.216, 4.664, 15.091], [11.648, 12.899, 10.053], [10.792, 13.535, 4.109], [8.467, 14.063, 7.638], [11.96, 14.562, 12.653], [5.047, 9.338, 11.721], [8.74, 12.512, 11.194], [5.876, 0.244, 0.748]]}}, "structure_as_vasp_had_left_it": {"cubic_cell_side_angstrom": 15.309, "positions_angstrom": {"Ge": [[0.939, 8.319, 11.541], [14.394, 10.619, 8.855], [14.95, 3.116, 14.172], [3.42, 14.501, 12.943], [0.442, 1.205, 12.757], [6.494, 11.613, 2.405], [10.025, 12.941, 13.409], [2.632, 6.717, 5.348], [3.133, 14.604, 0.106], [4.236, 11.782, 10.872]], "Te": [[9.13, 14.32, 0.163], [6.641, 5.845, 0.761], [2.199, 6.031, 1.722], [3.878, 1.625, 7.081], [7.133, 9.015, 2.621], [15.054, 1.014, 6.672], [10.37, 6.064, 4.566], [6.59, 1.622, 13.167], [0.059, 14.206, 13.868], [6.49, 7.1, 6.195], [14.365, 9.734, 12.662], [3.081, 8.68, 2.287], [2.36, 12.24, 0.922], [12.51, 6.078, 12.259], [10.945, 13.431, 7.096], [4.565, 13.026, 6.834], [11.688, 0.277, 0.09], [3.895, 4.845, 4.021], [7.547, 12.629, 4.602], [8.904, 1.797, 7.277], [14.87, 13.665, 2.721], [0.345, 5.74, 11.011], [3.021, 0.901, 3.923], [14.465, 10.166, 1.54], [5.347, 4.96, 10.052], [6.023, 5.67, 12.668], [9.341, 9.079, 4.7], [1.114, 5.223, 13.758], [1.775, 12.8, 11.886], [2.319, 5.571, 7.752], [14.386, 13.165, 9.479], [2.347, 1.555, 1.197], [2.822, 8.589, 13.323], [15.114, 6.892, 8.048], [11.715, 1.301, 7.323], [7.43, 3.206, 3.884], [1.291, 10.607, 5.469], [6.482, 12.54, 15.144], [13.022, 12.543, 0.82], [12.152, 4.032, 1.492], [11.344, 10.765, 14.044], [10.773, 5.174, 9.299], [7.017, 2.085, 10.359], [5.505, 0.155, 8.887], [1.304, 2.778, 5.088], [5.769, 13.645, 12.123], [14.068, 5.276, 5.925], [9.511, 9.924, 0.759], [9.194, 2.556, 13.193], [1.429, 1.28, 8.953], [8.393, 6.518, 11.233], [4.243, 8.712, 5.855], [12.983, 3.758, 8.25], [3.847, 7.331, 9.434], [11.886, 3.582, 4.242], [0.374, 7.236, 4.147], [8.057, 3.498, 1.171], [9.543, 0.676, 3.547], [13.801, 10.282, 6.302], [5.16, 8.911, 0.402], [9.172, 4.873, 7.033], [12.465, 3.515, 13.415], [10.094, 7.001, 13.359], [6.869, 0.381, 4.222], [9.997, 0.773, 11.194], [5.614, 11.201, 8.654], [2.956, 1.634, 12.09], [14.316, 1.314, 10.583], [1.531, 9.726, 9.411], [12.627, 9.1, 10.105], [8.572, 9.787, 10.79], [13.523, 8.22, 15.102], [12.93, 15.172, 3.95], [14.736, 2.682, 1.445], [11.448, 8.727, 7.497], [11.762, 9.721, 3.342], [3.926, 11.935, 3.176], [12.397, 7.075, 2.499], [7.604, 9.767, 13.992], [1.83, 12.841, 7.087], [8.915, 9.854, 8.01], [5.311, 4.517, 6.569], [4.159, 4.888, 15.127], [11.638, 12.967, 9.966], [10.421, 13.372, 4.096], [8.332, 14.297, 7.792], [11.998, 14.606, 12.656], [4.99, 9.315, 11.735], [8.703, 12.654, 11.109], [5.588, 15.072, 0.83]]}}, "notes_on_the_results": {"why_null": "Values of hse06_gap_between_levels_at_gamma_ev that aren't known to be sound are left out. Values of youngs_modulus_gpa, bulk_modulus_gpa and shear_modulus_gpa that aren't known to be sound are left out."}, "run_times": ["melt and quench on a learned NEP in LAMMPS, and an anneal on PET-MAD-S 1.6, 6 runs (100 atoms): 616 to 1,425 s each on 4 vCPUs (AMD EPYC, Intel Xeon).", "r²SCAN+rVV10 relaxation in our DFT code, 6 runs (100 atoms): 222 to 1,266 s each on 8 vCPUs (Intel Xeon).", "r²SCAN optical spectrum and HSE06 levels in our DFT code, 6 runs (100 atoms): 163 to 391 s each on 16 vCPUs (AMD EPYC, Intel Xeon)."]}